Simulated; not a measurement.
{"formula": "CaPt2", "space_group": "Fd-3m", "property": "surface energy and work function", "of": {"face": "(1 0 0)", "terminations": ["Ca, with 2 Pt at 0.96 Å beneath it as cut", "2 Pt, with Ca at 0.96 Å beneath it as cut"]}, "method": {"name": "r²SCAN on a slab", "program": "dft", "known_error": "In our r²SCAN tests, work functions were 0.2 eV too low on average and up to 0.7 (37 faces of 16 crystals), and five elements' mean surface energies within 21% of measurement; compounds' are untested."}, "notes": ["The surface stress is rough: in our test on one face of a metal, it went from 0.8 to 1.9 N/m with the mesh and the thickness.", "The cut breaks 34.2 Ca–Pt (3.17 Å), 13.7 Pt–Pt (2.71 Å) and 6.8 Ca–Ca (3.31 Å) bonds per nm², for the two new faces together.", "The slab's two sides differ, so its energy and stress are their means, and any pair of numbers is in the order of the terminations.", "The slab is bare and stoichiometric. A learned potential (PET-OMat) chose its cut and starting positions, from which r²SCAN relaxed it, with its middle held. A reconstruction may have been missed, and no other thickness was tried.", "The values leave out spin–orbit coupling."], "values": {"mean_surface_energy_J_per_m2": 1.48, "work_function_eV": [2.79, 4.54], "mean_tensile_surface_stress_averaged_over_directions_N_per_m": 1.8, "outer_atoms_move_out_from_slab_middle_A": [{"Ca": -0.1}, {"Pt": -0.19}]}, "structure": {"origin_choice": 2, "cell": {"a": 7.652}, "sites": [["Ca", "8a", 0.125, 0.125, 0.125], ["Pt", "16d", 0.5, 0.5, 0.5]], "relaxed_in": "r²SCAN", "starting_structure": "a calculated one from the Materials Project", "slab": {"atoms": 24, "thickness_A": 15.3, "surface_cell": {"a": 5.41, "b": 5.41, "gamma": 90.0}}}, "ground_state": {"method": "r²SCAN", "program": "dft", "energy_above_hull_meV_per_atom": 0, "magnetic_order": "none"}, "notes_on_the_results": {"notes": ["Another cut of this face gives 1.38 J/m².", "Another cut of this face gives 1.43 J/m²."]}, "run_times": {"this_property": ["The learned potential PET-OMat, first guess at the structure, which DFT may not use (6 atoms): 10 s on 4 vCPUs (Intel Xeon).", "The learned potential PET-OMat, screening and relaxations of candidate slabs, 3 runs (at most 112 atoms): from 34 s (1 face) to 1.9 min (7 faces) on 16 vCPUs (Intel Xeon), summing to 3.0 min.", "r²SCAN relaxation in a fixed cell, 3 runs (cell with vacuum): from 4 s (24 atoms, 49 k-points, 4 steps) to 5 s (48 atoms, 28 k-points, 6 steps) on one H100 GPU, summing to 14 s.", "r²SCAN relaxation in a fixed cell, 4 runs (cell with vacuum): from 35 s (30 atoms, 35 k-points, 4 steps) to 72 s (30 atoms, 35 k-points, 5 steps) on 16 vCPUs (AMD EPYC), summing to 3.5 min.", "r²SCAN single point, 7 runs: from 26 s (6 atoms, 1,500 k-points) to 3.1 min (48 atoms, 64 k-points, cell with vacuum) on 4 vCPUs, summing to 9.3 min.", "r²SCAN single point (48 atoms, 60 k-points, cell with vacuum): 5 s on one H100 GPU.", "r²SCAN single point, 5 runs: from 40 s (12 atoms, 850 k-points) to 1.8 min (30 atoms, 80 k-points, cell with vacuum) on 16 vCPUs (AMD EPYC), summing to 5.8 min.", "Together these used 3.9 vCPU-hours and 19 s of an H100.", "These runs were for 7 cuts of its faces together."]}}